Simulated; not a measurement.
{"material": "amorphous SiO₂/largely crystalline HfO₂ with an oxide layer of 50% Ge and 50% Sr, at 3.6×10¹⁴ cations/cm²", "family": "thinner and thicker dipole layers between amorphous silica and largely crystalline hafnia", "design": {"dopant": "Sr", "codopant": "Ge", "share": 50, "cations": 4}, "added_cations_1e14_per_cm2": {"Ge": 1.81, "Sr": 1.81}, "method": "Learned potentials made this structure. NEP89 quenched the two films, and PET-MAD relaxed them, and then, with every mass set to 25 u, melted the middle of the stack at 5000 K, held it at 3200 K for 4.5 ps, cooled it to 1400 K in 9 ps and then to 100 K, and relaxed it. r²SCAN at 500 eV (PAW, Γ point, dipole correction) then relaxed it for up to 12 steps, towards 0.12 eV/Å. Atoms tagged 0 stayed where the potentials put them, and those tagged 2 moved as one body. The undoped stacks' and crystalline oxides' values were calculated beforehand in the DFT code, with the same PAW files. A threshold shift is the vacuum step of a blank, which is the same stack with a layer of HfO₂, less this stack's. The blank's layer has as many cations as this one. What HSE06 adds to the blank is taken from a blank with eight. No cell was tested for whether bonds still join the silica to the hafnia.", "check_against_measurements": "At this dose the method failed its check. With La, Al and Y, mean shifts from the blank were 0.165 V off, where predicting no shift gives 0.166, though the three came out in the measured order. From the stack with no layer, which wasn't the check's zero, they were 0.05 V off. The measured values were interpolated or scaled from other doses, and the other elements and quantities are unchecked at this one. No measured shift was compared for Ge. Measured with Sr alone, in other stacks: the most negative of five caps of unknown dose (Kirsch et al., Applied Physics Letters, 2008), whose shifts were 0.25 to 0.6 V in size (Sivasubramani et al., VLSI Symposium 2007).", "limits": "There is no silicon channel, gate metal or fixed charge, and the layer was put at the interface by hand. The potentials have no explicit long-range electrostatics. PET-MAD's energies favour large dipoles more than r²SCAN's do, so it probably exaggerates differences between layers. The slab's free faces can set its gap. The melt's height is fixed by an assumed volume for each oxide, which the added thickness mostly repeats.", "note": "This is one small glass. Its step scatters from glass to glass by 0.6 to 1.2 V, depending on the layer, so only the mean of many is a prediction. A state's shares are as the DFT code divides it among the atoms, and another division would give other shares.", "zero_of_the_shifts": "The blank only adds HfO₂ to HfO₂, which should shift nothing, yet its vacuum step lies 0.21 ± 0.05 V from that of the stack with no layer, for an unknown cause. So the zero of these shifts is unsure by about that much, and those from the blank were mostly more negative than the measured ones.", "threshold_shift_of_all_cells_V": {"mean": -0.44, "standard_error": 0.072, "cells": 128, "mean_from_the_stack_with_no_layer": -0.226}, "r2SCAN": {"vacuum_step_hafnia_less_silica_eV": -0.952, "slab_gap_eV": 4.259, "highest_filled_state_shares": {"O": 0.96, "Si": 0.0, "Hf": 0.04, "Ge": 0.0, "Sr": 0.0}, "lowest_empty_state_shares": {"O": 0.4, "Si": 0.0, "Hf": 0.59, "Ge": 0.0, "Sr": 0.0}, "threshold_shift_V": -0.511, "largest_force_left_eV_per_angstrom": 0.092, "dopants": {"Ge": {"effective_coordination_number": 4.58, "oxygen_bond_angstrom": 1.825, "share_of_its_oxygens_on_Si": 0.0, "share_of_its_oxygens_on_Hf": 1.0}, "Sr": {"effective_coordination_number": 4.27, "oxygen_bond_angstrom": 2.465, "share_of_its_oxygens_on_Si": 0.6, "share_of_its_oxygens_on_Hf": 0.8}}, "Si_O_Si_bridges": 42, "oxygens_on_one_Si": 12, "O_O_bonds": 0}, "structure_from_the_learned_potentials": {"cell_angstrom": [10.5, 10.5, 28.0], "elements": "O Si O Si O O Si Si O Si O Si O O O O Si O O O O Si Si O O O Si O O O O O Si O O O O Si O O O O Si O O Si Si Si O O O Si O O Si O O O O O O Si Si O O O O O Si Si Si Si O O O O O Hf O Hf O Hf O O O O Hf O O O Hf O O O Hf Hf O O O O O Hf O O O Hf O O O O O Hf Hf Hf Hf Hf Hf O O Hf O O O O Hf Hf O Hf O O Hf O Hf O O O O Hf Hf Hf O O O O O Ge Ge O O Sr O O Sr O", "tags": "1100011110000011101010000110011010101000100101000000110010011111111111001212111211112212122112111112212212221221121221222122121222221111221212111111111111", "positions_angstrom": [[3.028, 0.923, 13.148], [9.855, 1.857, 14.213], [5.775, 4.204, 5.628], [0.482, 7.724, 6.271], [7.397, 4.171, 7.638], [2.71, 3.609, 10.015], [5.903, 0.919, 10.199], [3.637, 9.382, 15.805], [7.878, 4.642, 10.431], [7.151, 4.893, 6.191], [1.87, 5.605, 8.507], [2.647, 4.184, 8.517], [4.549, 8.046, 6.529], [10.038, 4.964, 7.503], [6.683, 2.237, 9.634], [10.255, 3.598, 10.852], [5.882, 7.179, 9.957], [0.224, 9.252, 5.727], [7.435, 7.728, 9.856], [6.677, 8.81, 7.642], [5.682, 1.328, 11.776], [1.114, 0.074, 6.18], [10.056, 5.0, 5.872], [2.691, 8.866, 8.432], [0.391, 0.531, 7.548], [6.487, 3.823, 12.525], [5.387, 2.624, 12.721], [0.072, 7.45, 7.847], [1.223, 1.496, 5.398], [10.206, 6.016, 10.045], [1.256, 1.432, 11.375], [8.544, 4.627, 5.367], [3.634, 9.452, 9.719], [0.797, 4.043, 5.391], [5.276, 2.234, 14.262], [3.434, 2.932, 5.683], [6.942, 10.203, 10.003], [5.918, 7.465, 7.16], [4.088, 4.281, 7.782], [10.306, 6.548, 5.389], [5.114, 4.191, 10.409], [8.363, 1.619, 7.733], [0.286, 5.98, 8.527], [3.102, 5.776, 11.51], [2.669, 10.062, 6.233], [9.372, 4.941, 11.005], [9.507, 0.617, 8.355], [7.537, 9.067, 8.988], [5.611, 6.534, 8.453], [2.092, 7.518, 6.219], [8.942, 9.605, 8.46], [4.738, 3.371, 6.585], [9.503, 0.349, 14.639], [9.689, 1.191, 9.881], [7.131, 2.637, 8.123], [1.788, 3.089, 7.645], [3.882, 3.351, 12.444], [5.706, 2.26, 7.356], [6.842, 6.506, 6.223], [6.039, 6.29, 11.3], [4.491, 0.356, 9.546], [10.26, 1.994, 11.174], [6.442, 4.719, 11.165], [9.441, 1.904, 12.585], [9.647, 5.662, 15.892], [4.735, 8.313, 10.134], [5.058, 8.968, 15.043], [2.646, 9.657, 10.986], [2.0, 0.199, 12.155], [3.629, 4.368, 11.114], [1.808, 2.898, 6.007], [3.081, 8.616, 6.867], [2.311, 9.187, 14.971], [2.003, 8.878, 22.629], [6.976, 4.14, 16.563], [5.504, 8.876, 22.625], [7.212, 8.704, 16.888], [0.285, 9.397, 18.492], [1.583, 7.845, 18.851], [3.754, 2.478, 22.191], [3.922, 5.252, 17.412], [5.637, 2.774, 16.273], [6.834, 1.18, 16.392], [3.84, 8.191, 16.971], [3.757, 3.948, 20.8], [7.256, 3.947, 20.809], [8.744, 6.498, 14.24], [2.013, 6.435, 22.573], [8.861, 8.408, 14.116], [0.253, 3.951, 20.812], [7.253, 2.474, 22.195], [0.948, 2.025, 14.396], [5.644, 10.235, 19.008], [9.003, 6.434, 22.58], [3.365, 6.896, 18.439], [2.713, 2.736, 14.21], [3.775, 0.31, 16.573], [0.155, 9.456, 16.632], [9.365, 7.708, 18.576], [2.007, 3.627, 22.621], [7.258, 1.222, 20.609], [3.725, 0.982, 18.466], [3.762, 6.476, 20.615], [0.246, 1.225, 20.614], [9.224, 4.993, 18.736], [5.506, 5.065, 21.097], [0.251, 9.196, 20.815], [7.257, 6.474, 20.618], [5.745, 7.12, 18.358], [3.752, 9.196, 20.808], [9.002, 3.625, 22.629], [0.266, 9.176, 14.672], [0.275, 6.189, 18.34], [3.755, 7.727, 22.202], [5.804, 7.496, 16.281], [0.254, 7.73, 22.208], [9.004, 5.066, 21.105], [2.005, 10.425, 18.98], [5.505, 1.182, 22.561], [7.254, 7.726, 22.205], [3.753, 1.221, 20.609], [0.936, 4.256, 16.858], [7.256, 9.194, 20.81], [5.505, 6.432, 22.574], [8.894, 3.844, 16.953], [0.252, 2.478, 22.199], [9.256, 5.645, 12.446], [5.505, 10.31, 21.092], [0.256, 6.477, 20.623], [9.002, 8.877, 22.633], [2.002, 10.313, 21.098], [5.501, 3.624, 22.622], [7.438, 8.235, 18.807], [6.879, 6.534, 14.931], [1.897, 4.638, 14.275], [0.484, 7.021, 14.247], [2.002, 1.186, 22.566], [9.002, 10.314, 21.098], [7.215, 1.097, 18.369], [2.007, 5.067, 21.099], [1.568, 6.662, 16.728], [9.0, 1.183, 22.572], [2.024, 5.259, 19.009], [8.707, 10.117, 18.958], [0.912, 9.66, 12.768], [0.994, 5.651, 15.403], [2.617, 4.007, 17.475], [8.678, 2.347, 18.173], [2.646, 2.609, 18.471], [7.182, 10.187, 14.542], [3.513, 3.122, 16.025], [5.416, 2.271, 18.23], [1.392, 7.233, 11.962], [9.116, 2.964, 15.108]]}, "structure_after_r2SCAN": {"cell_angstrom": [10.5, 10.5, 28.0], "elements": "O Si O Si O O Si Si O Si O Si O O O O Si O O O O Si Si O O O Si O O O O O Si O O O O Si O O O O Si O O Si Si Si O O O Si O O Si O O O O O O Si Si O O O O O Si Si Si Si O O O O O Hf O Hf O Hf O O O O Hf O O O Hf O O O Hf Hf O O O O O Hf O O O Hf O O O O O Hf Hf Hf Hf Hf Hf O O Hf O O O O Hf Hf O Hf O O Hf O Hf O O O O Hf Hf Hf O O O O O Ge Ge O O Sr O O Sr O", "tags": "1100011110000011101010000110011010101000100101000000110010011111111111001212111211112212122112111112212212221221121221222122121222221111221212111111111111", "positions_angstrom": [[3.012, 0.584, 13.142], [9.739, 1.514, 14.114], [5.775, 4.204, 5.628], [0.482, 7.724, 6.271], [7.397, 4.171, 7.638], [2.702, 3.565, 9.997], [5.895, 0.862, 10.193], [3.483, 8.731, 15.583], [7.894, 4.462, 10.33], [7.151, 4.893, 6.191], [1.87, 5.605, 8.507], [2.647, 4.184, 8.517], [4.549, 8.046, 6.529], [10.038, 4.964, 7.503], [6.677, 2.162, 9.611], [10.309, 3.489, 10.88], [5.912, 7.125, 9.96], [0.224, 9.252, 5.727], [7.443, 7.716, 9.847], [6.677, 8.81, 7.642], [5.717, 1.208, 11.781], [1.114, 0.074, 6.18], [10.056, 5.0, 5.872], [2.691, 8.866, 8.432], [0.391, 0.531, 7.548], [6.486, 3.711, 12.488], [5.411, 2.506, 12.718], [0.072, 7.45, 7.847], [1.223, 1.496, 5.398], [10.159, 5.909, 10.016], [1.278, 1.326, 11.417], [8.544, 4.627, 5.367], [3.634, 9.371, 9.731], [0.797, 4.043, 5.391], [5.266, 2.085, 14.238], [3.434, 2.932, 5.683], [6.938, 10.16, 10.016], [5.918, 7.465, 7.16], [4.088, 4.281, 7.782], [10.306, 6.548, 5.389], [5.159, 4.041, 10.358], [8.363, 1.619, 7.733], [0.286, 5.98, 8.527], [3.346, 5.631, 11.553], [2.669, 10.062, 6.233], [9.374, 4.804, 10.944], [9.507, 0.617, 8.355], [7.537, 9.067, 8.988], [5.611, 6.534, 8.453], [2.092, 7.518, 6.219], [8.942, 9.605, 8.46], [4.738, 3.371, 6.585], [9.332, 0.005, 14.514], [9.722, 1.139, 9.866], [7.131, 2.637, 8.123], [1.788, 3.089, 7.645], [3.878, 3.118, 12.377], [5.706, 2.26, 7.356], [6.842, 6.506, 6.223], [6.111, 6.169, 11.246], [4.475, 0.286, 9.568], [10.28, 1.891, 11.17], [6.483, 4.588, 11.111], [9.382, 1.668, 12.5], [9.534, 5.209, 15.907], [4.737, 8.239, 10.178], [4.921, 8.434, 14.805], [2.624, 9.5, 10.987], [1.919, -0.004, 12.126], [3.702, 4.196, 11.094], [1.808, 2.898, 6.007], [3.081, 8.616, 6.867], [2.225, 8.5, 14.634], [1.872, 8.11, 22.447], [6.813, 3.655, 16.646], [5.372, 8.108, 22.442], [7.103, 8.188, 16.684], [0.134, 8.741, 18.331], [1.437, 7.164, 18.707], [3.623, 1.71, 22.009], [3.82, 4.448, 17.363], [5.44, 2.346, 16.305], [6.588, 0.708, 16.246], [3.708, 7.487, 16.685], [3.625, 3.18, 20.618], [7.124, 3.178, 20.627], [8.674, 6.103, 14.207], [1.881, 5.667, 22.391], [8.7, 8.031, 14.062], [0.122, 3.182, 20.63], [7.122, 1.706, 22.013], [0.834, 1.65, 14.325], [5.663, 9.391, 18.81], [8.872, 5.666, 22.398], [3.198, 6.197, 18.184], [2.601, 2.37, 14.083], [3.533, -0.397, 16.431], [0.15, 8.982, 16.462], [9.219, 7.078, 18.363], [1.876, 2.858, 22.438], [7.126, 0.453, 20.427], [3.489, 0.339, 18.293], [3.63, 5.708, 20.432], [0.114, 0.456, 20.432], [9.099, 4.316, 18.659], [5.375, 4.297, 20.915], [0.12, 8.428, 20.633], [7.125, 5.706, 20.436], [5.633, 6.485, 18.07], [3.621, 8.428, 20.626], [8.87, 2.857, 22.446], [0.046, 8.826, 14.522], [0.096, 5.562, 18.202], [3.624, 6.959, 22.019], [5.717, 6.977, 16.051], [0.122, 6.961, 22.026], [8.872, 4.298, 20.922], [1.877, 9.7, 18.823], [5.373, 0.414, 22.379], [7.122, 6.958, 22.023], [3.621, 0.453, 20.427], [0.737, 3.633, 16.674], [7.124, 8.425, 20.628], [5.374, 5.664, 22.392], [8.73, 3.257, 16.899], [0.121, 1.71, 22.017], [9.096, 5.359, 12.414], [5.373, 9.542, 20.91], [0.124, 5.709, 20.441], [8.87, 8.109, 22.451], [1.871, 9.545, 20.915], [5.37, 2.856, 22.439], [7.235, 7.634, 18.601], [6.783, 5.961, 14.771], [1.809, 4.284, 14.125], [0.325, 6.604, 14.258], [1.87, 0.418, 22.383], [8.87, 9.545, 20.916], [7.067, 0.419, 18.195], [1.875, 4.298, 20.916], [1.568, 5.993, 16.653], [8.868, 0.415, 22.39], [1.845, 4.542, 18.831], [8.594, 9.463, 18.778], [0.788, 9.492, 12.703], [0.836, 5.137, 15.315], [2.373, 3.344, 17.382], [8.558, 1.654, 17.969], [2.351, 1.89, 18.31], [6.979, 9.82, 14.364], [3.296, 2.476, 15.932], [5.228, 1.559, 18.191], [2.04, 7.181, 12.512], [8.947, 2.597, 14.981]]}, "run_times": ["melt and quench of 2 cells with the learned potential PET-MAD, 64 runs (154 atoms): 1,842 to 5,367 s each on 4 vCPUs (AMD EPYC, Intel Xeon).", "r²SCAN relaxation, 128 runs (154 atoms): 109 to 813 s each on 16 vCPUs (AMD EPYC, Intel Xeon).", "HSE06 single point, 4 runs (154 atoms): 447 to 645 s each on 16 vCPUs (AMD EPYC)."]}